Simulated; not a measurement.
{"formula": "Ca19In8N7", "space_group": "Fm-3m", "property": "Bader charges", "method": {"name": "r²SCAN, with Bader's analysis of the density", "program": "our DFT code", "known_error": "In our tests on over 100 crystals, our DFT code's and VASP's mean charges of an element differed by 0.01 e in the median, and by about 0.3 e at most, in perchlorates, where our DFT code's match a calculation with all the electrons."}, "notes": ["Sites are numbered by element in the order of the structure's list, and are given only where an element's atoms differ by 0.05 e or more.", "A Bader charge is not an oxidation state: in a salt it's usually smaller, and in an alloy it also counts how the atoms share the space.", "Our own script averages the atoms' charges, and gives any maximum of the density on a bond between two like atoms of a non-metal or metalloid to those atoms.", "Electrons between the atoms, as in an electride, count as an atom's unless the density has a maximum there."], "caution": "The crystal's structure or ground state is in some doubt; see the notes after the results.", "values": {"mean_charges_e": {"Ca": 1.35, "In": -1.41, "N": -2.05}, "charges_of_unlike_sites_e": {"Ca1": 1.44, "Ca2": 1.36, "Ca3": 1.33, "N1": -2.11, "N2": -2.04}, "mean_basin_volumes_Å3": {"Ca": 15.1, "In": 44.9, "N": 20.5}}, "structure": {"cell": {"a": 14.675}, "sites": [["Ca", "4a", 0, 0, 0], ["Ca", "24e", 0.3337, 0, 0], ["Ca", "48h", 0, 0.1635, 0.1635], ["In", "32f", 0.3246, 0.3246, 0.3246], ["N", "4b", 0.5, 0.5, 0.5], ["N", "24e", 0.174, 0, 0]], "relaxed_in": "r²SCAN", "starting_structure": "a calculated one from the Materials Project"}, "ground_state": {"method": "r²SCAN", "program": "our DFT code", "energy_above_hull_meV_per_atom": 0, "magnetic_order": "ferromagnetic", "kind_of_order_is_decided_in_this_method": false}, "notes_on_the_results": {"notes": ["The remaining notes are on the crystal's structure and ground state.", "The magnetic order is undecided, since no order with opposed spins was tried. DFT often gives a metal weak moments that the real one lacks, so this one's may not be real.", "The ground state's bands, in r²SCAN, touch or overlap only slightly, and that functional can close a real gap."]}, "run_times": {"this_property": ["Our DFT code, r²SCAN single point with Bader charges (34 atoms, 5×5×5 k-mesh, spin-polarised): 45 s on 16 vCPUs (AMD EPYC)."]}}